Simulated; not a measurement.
{"material": "amorphous SiO₂/largely crystalline HfO₂ with an oxide layer of 50% Be and 50% P, at 3.6×10¹⁴ cations/cm²", "family": "thinner and thicker dipole layers between amorphous silica and largely crystalline hafnia", "design": {"dopant": "P", "codopant": "Be", "share": 50, "cations": 4}, "added_cations_1e14_per_cm2": {"Be": 1.81, "P": 1.81}, "method": "Learned potentials made this structure. NEP89 quenched the two films, and PET-MAD relaxed them, and then, with every mass set to 25 u, melted the middle of the stack at 5000 K, held it at 3200 K for 4.5 ps, cooled it to 1400 K in 9 ps and then to 100 K, and relaxed it. r²SCAN at 500 eV (PAW, Γ point, dipole correction) then relaxed it for up to 12 steps, towards 0.12 eV/Å. Atoms tagged 0 stayed where the potentials put them, and those tagged 2 moved as one body. The undoped stacks' and crystalline oxides' values were calculated beforehand in the DFT code, with the same PAW files. A threshold shift is the vacuum step of a blank, which is the same stack with a layer of HfO₂, less this stack's. In trials with P alone, at eight cations a cell, no chain of bonds joined the silica to the hafnia in 3 of 16 cells. The shift of such a cell is that of two separate faces with the oxide between them, and not of a bonded gate stack. The blank's layer has as many cations as this one. What HSE06 adds to the blank is taken from a blank with eight. No cell was tested for whether bonds still join the silica to the hafnia.", "check_against_measurements": "At this dose the method failed its check. With La, Al and Y, mean shifts from the blank were 0.165 V off, where predicting no shift gives 0.166, though the three came out in the measured order. From the stack with no layer, which wasn't the check's zero, they were 0.05 V off. The measured values were interpolated or scaled from other doses, and the other elements and quantities are unchecked at this one. No measured shift was compared for Be. No measured shift was compared for P.", "limits": "There is no silicon channel, gate metal or fixed charge, and the layer was put at the interface by hand. The potentials have no explicit long-range electrostatics. PET-MAD's energies favour large dipoles more than r²SCAN's do, so it probably exaggerates differences between layers. The slab's free faces can set its gap. The melt's height is fixed by an assumed volume for each oxide, which the added thickness mostly repeats.", "note": "This is one small glass. Its step scatters from glass to glass by 0.6 to 1.2 V, depending on the layer, so only the mean of many is a prediction. A state's shares are as the DFT code divides it among the atoms, and another division would give other shares.", "zero_of_the_shifts": "The blank only adds HfO₂ to HfO₂, which should shift nothing, yet its vacuum step lies 0.21 ± 0.05 V from that of the stack with no layer, for an unknown cause. So the zero of these shifts is unsure by about that much, and those from the blank were mostly more negative than the measured ones. This layer's mean shift is negative from the blank and positive from the stack with no layer, so the calculation doesn't show which way it moves a threshold.", "threshold_shift_of_all_cells_V": {"mean": -0.17, "standard_error": 0.089, "cells": 127, "mean_from_the_stack_with_no_layer": 0.041}, "r2SCAN": {"vacuum_step_hafnia_less_silica_eV": -1.47, "slab_gap_eV": 4.108, "highest_filled_state_shares": {"O": 0.96, "Si": 0.0, "Hf": 0.03, "P": 0.0, "Be": 0.01}, "lowest_empty_state_shares": {"O": 0.4, "Si": 0.0, "Hf": 0.6, "P": 0.0, "Be": 0.0}, "threshold_shift_V": 0.079, "largest_force_left_eV_per_angstrom": 0.089, "dopants": {"Be": {"effective_coordination_number": 3.41, "oxygen_bond_angstrom": 1.622, "share_of_its_oxygens_on_Si": 0.14, "share_of_its_oxygens_on_Hf": 0.86}, "P": {"effective_coordination_number": 3.96, "oxygen_bond_angstrom": 1.537, "share_of_its_oxygens_on_Si": 0.38, "share_of_its_oxygens_on_Hf": 0.5}}, "Si_O_Si_bridges": 42, "oxygens_on_one_Si": 12, "O_O_bonds": 0}, "structure_from_the_learned_potentials": {"cell_angstrom": [10.5, 10.5, 28.0], "elements": "O O O O O O O O O O Si O O Si O Si O Si Si Si O O Si O Si Si O O O O O O O O O Si Si Si Si O O O O Si Si Si Si O O O O O O Si O Si Si Si O Si Si O O O Si O O O O O O O O O Hf O O Hf O O O O Hf Hf O Hf Hf O O O O O O O Hf Hf Hf O O O Hf O O O O Hf O O O O O Hf Hf O O O O Hf O O O Hf Hf O O Hf Hf O O O Hf O Hf O O Hf Hf O Hf O Hf O O O P O O O O Be P Be O O O", "tags": "11111101011001100110110011000111111010000000110010101101010001010100000021221212222211112112111112211221111222121222221121212211222221111121221111111111111", "positions_angstrom": [[0.247, 4.283, 13.694], [4.317, 4.287, 11.894], [9.073, 10.018, 10.705], [1.063, 0.531, 10.276], [9.983, 5.161, 11.209], [3.063, 2.103, 10.986], [4.453, 9.65, 6.848], [0.506, 8.882, 15.182], [8.537, 1.467, 6.399], [8.308, 7.016, 10.485], [3.835, 2.758, 12.248], [7.376, 3.233, 5.086], [0.946, 4.693, 7.088], [3.539, 9.916, 14.069], [5.713, 0.116, 10.662], [6.876, 3.673, 9.01], [5.668, 2.308, 6.611], [5.788, 0.48, 12.246], [1.55, 2.086, 10.396], [7.638, 4.477, 6.127], [7.635, 4.564, 10.095], [6.966, 2.113, 9.48], [7.037, 1.801, 5.871], [3.736, 7.984, 8.907], [0.654, 10.06, 14.078], [10.257, 10.264, 9.644], [4.227, 7.091, 6.5], [0.634, 2.072, 6.68], [2.06, 8.692, 6.981], [7.756, 8.513, 12.473], [2.823, 2.975, 13.464], [3.865, 6.276, 10.683], [7.377, 0.491, 12.614], [0.64, 2.88, 11.473], [8.246, 5.123, 14.206], [10.15, 5.696, 7.112], [6.795, 5.745, 13.993], [1.544, 3.213, 7.417], [5.978, 0.838, 9.258], [6.539, 0.26, 5.494], [0.088, 8.867, 8.814], [5.784, 6.479, 8.477], [7.687, 3.846, 7.625], [4.573, 2.698, 7.737], [7.139, 7.374, 11.535], [4.857, 7.13, 9.681], [0.469, 8.68, 7.232], [9.09, 5.178, 5.986], [5.863, 7.885, 10.668], [5.279, 3.87, 8.652], [4.803, 9.951, 13.029], [10.352, 9.984, 6.456], [1.975, 5.213, 11.846], [8.54, 9.908, 12.24], [9.738, 0.863, 8.586], [0.548, 4.362, 12.13], [5.798, 6.813, 6.869], [8.911, 5.588, 10.089], [4.536, 1.378, 8.693], [9.944, 0.983, 6.986], [3.575, 8.362, 7.318], [6.335, 7.046, 14.853], [6.461, 5.6, 6.04], [2.088, 9.74, 13.311], [6.073, 9.755, 6.711], [5.203, 1.969, 12.52], [9.519, 5.755, 8.605], [6.605, 8.215, 6.559], [3.15, 3.108, 7.076], [6.627, 10.364, 8.127], [1.504, 2.949, 9.005], [10.481, 7.232, 6.714], [4.669, 1.303, 21.096], [10.051, 6.224, 16.169], [1.167, 8.024, 22.486], [1.164, 9.278, 20.903], [6.255, 0.499, 19.326], [6.416, 5.44, 21.386], [3.795, 3.068, 16.311], [1.169, 6.553, 21.098], [6.415, 4.065, 22.856], [8.163, 9.28, 20.903], [9.916, 5.441, 21.386], [4.669, 2.773, 22.488], [1.138, 3.693, 16.344], [2.808, 4.482, 17.392], [6.738, 0.602, 17.303], [2.863, 0.232, 19.348], [8.166, 6.556, 21.096], [6.58, 1.688, 15.643], [3.167, 5.673, 19.106], [1.17, 4.027, 20.906], [6.514, 5.166, 19.239], [2.692, 2.921, 18.856], [2.174, 2.265, 15.146], [1.264, 9.699, 18.729], [0.946, 7.55, 16.496], [2.918, 1.625, 22.914], [2.916, 4.066, 22.864], [2.463, 6.21, 16.215], [8.169, 4.154, 18.75], [9.912, 1.626, 22.913], [2.919, 6.876, 22.914], [8.613, 1.736, 17.748], [0.677, 1.059, 14.675], [5.907, 3.443, 16.128], [9.807, 0.119, 19.288], [6.416, 9.316, 22.861], [8.167, 1.308, 21.087], [4.667, 6.555, 21.094], [10.426, 8.172, 18.257], [9.914, 0.19, 21.387], [4.418, 1.494, 18.834], [6.415, 6.874, 22.913], [9.917, 6.876, 22.912], [4.673, 9.279, 20.901], [4.664, 4.028, 20.905], [2.916, 0.19, 21.386], [4.702, 7.805, 17.184], [6.658, 7.686, 19.065], [1.166, 1.303, 21.103], [5.032, 6.518, 18.665], [4.668, 8.024, 22.486], [7.926, 9.533, 17.373], [2.917, 9.317, 22.855], [8.167, 2.774, 22.482], [4.458, 6.746, 15.406], [10.402, 2.635, 19.079], [8.167, 4.032, 20.9], [6.421, 1.623, 22.91], [8.166, 8.025, 22.487], [9.915, 4.068, 22.857], [6.419, 0.188, 21.385], [2.379, 8.886, 17.387], [5.907, 2.639, 18.036], [9.683, 4.543, 15.42], [8.36, 8.482, 18.905], [4.694, 0.11, 17.337], [1.167, 2.776, 22.49], [4.828, 5.284, 17.012], [2.918, 5.438, 21.39], [9.912, 9.318, 22.858], [9.558, 5.364, 19.21], [7.978, 4.142, 16.716], [3.473, 5.582, 12.017], [9.86, 9.986, 13.123], [6.651, 6.115, 12.409], [3.424, 0.734, 14.97], [3.807, 8.71, 15.144], [1.357, 3.031, 19.634], [9.969, 1.377, 18.31], [3.937, 9.176, 16.854], [0.624, 0.803, 17.483], [3.718, 6.366, 13.274], [5.642, 4.688, 14.52]]}, "structure_after_r2SCAN": {"cell_angstrom": [10.5, 10.5, 28.0], "elements": "O O O O O O O O O O Si O O Si O Si O Si Si Si O O Si O Si Si O O O O O O O O O Si Si Si Si O O O O Si Si Si Si O O O O O O Si O Si Si Si O Si Si O O O Si O O O O O O O O O Hf O O Hf O O O O Hf Hf O Hf Hf O O O O O O O Hf Hf Hf O O O Hf O O O O Hf O O O O O Hf Hf O O O O Hf O O O Hf Hf O O Hf Hf O O O Hf O Hf O O Hf Hf O Hf O Hf O O O P O O O O Be P Be O O O", "tags": "11111101011001100110110011000111111010000000110010101101010001010100000021221212222211112112111112211221111222121222221121212211222221111121221111111111111", "positions_angstrom": [[0.332, 4.214, 13.656], [4.351, 4.24, 11.834], [9.087, 10.017, 10.693], [1.092, 0.503, 10.249], [10.004, 5.126, 11.193], [3.102, 2.06, 10.934], [4.453, 9.65, 6.848], [0.621, 8.75, 15.098], [8.537, 1.467, 6.399], [8.346, 7.018, 10.478], [3.883, 2.708, 12.19], [7.376, 3.233, 5.086], [0.946, 4.693, 7.088], [3.628, 9.816, 14.041], [5.764, 0.093, 10.658], [6.876, 3.673, 9.01], [5.668, 2.308, 6.611], [5.864, 0.459, 12.238], [1.579, 2.054, 10.37], [7.638, 4.477, 6.127], [7.64, 4.565, 10.092], [6.963, 2.115, 9.48], [7.037, 1.801, 5.871], [3.736, 7.984, 8.907], [0.746, 9.946, 14.01], [10.267, 10.26, 9.633], [4.227, 7.091, 6.5], [0.634, 2.072, 6.68], [2.06, 8.692, 6.981], [7.756, 8.51, 12.458], [2.871, 2.894, 13.406], [3.88, 6.249, 10.657], [7.452, 0.489, 12.61], [0.668, 2.834, 11.452], [8.345, 5.047, 14.142], [10.15, 5.696, 7.112], [6.899, 5.678, 13.932], [1.544, 3.213, 7.417], [5.978, 0.838, 9.258], [6.539, 0.26, 5.494], [0.088, 8.867, 8.814], [5.784, 6.479, 8.477], [7.687, 3.846, 7.625], [4.573, 2.698, 7.737], [7.162, 7.368, 11.511], [4.86, 7.13, 9.674], [0.469, 8.68, 7.232], [9.09, 5.178, 5.986], [5.87, 7.87, 10.669], [5.279, 3.87, 8.652], [4.904, 9.919, 13.03], [10.352, 9.984, 6.456], [2.008, 5.166, 11.802], [8.586, 9.878, 12.229], [9.738, 0.863, 8.586], [0.584, 4.32, 12.087], [5.798, 6.813, 6.869], [8.923, 5.577, 10.088], [4.536, 1.378, 8.693], [9.944, 0.983, 6.986], [3.575, 8.362, 7.318], [6.452, 6.964, 14.819], [6.461, 5.6, 6.04], [2.191, 9.64, 13.254], [6.073, 9.755, 6.711], [5.259, 1.944, 12.485], [9.519, 5.755, 8.605], [6.605, 8.215, 6.559], [3.15, 3.108, 7.076], [6.627, 10.364, 8.127], [1.504, 2.949, 9.005], [10.481, 7.232, 6.714], [4.859, 1.033, 20.998], [10.146, 6.106, 16.097], [1.357, 7.754, 22.388], [1.354, 9.008, 20.804], [6.46, 0.288, 19.21], [6.606, 5.17, 21.287], [3.911, 2.983, 16.157], [1.359, 6.283, 21.0], [6.605, 3.795, 22.758], [8.353, 9.01, 20.805], [10.106, 5.172, 21.288], [4.859, 2.503, 22.389], [1.234, 3.565, 16.312], [2.951, 4.324, 17.317], [6.876, 0.452, 17.139], [3.054, 0.002, 19.253], [8.356, 6.286, 20.997], [6.705, 1.566, 15.501], [3.34, 5.474, 19.037], [1.36, 3.757, 20.808], [6.687, 4.925, 19.156], [2.868, 2.704, 18.745], [2.239, 2.159, 15.08], [1.435, 9.517, 18.625], [1.078, 7.395, 16.38], [3.108, 1.355, 22.815], [3.106, 3.796, 22.766], [2.596, 6.051, 16.139], [8.342, 3.916, 18.66], [10.102, 1.357, 22.815], [3.109, 6.607, 22.815], [8.769, 1.59, 17.678], [0.749, 0.947, 14.6], [6.016, 3.31, 16.012], [9.94, -0.093, 19.178], [6.606, 9.047, 22.763], [8.357, 1.038, 20.989], [4.857, 6.285, 20.996], [10.586, 8.0, 18.144], [10.104, -0.08, 21.288], [4.611, 1.268, 18.779], [6.605, 6.604, 22.814], [10.107, 6.606, 22.814], [4.863, 9.01, 20.803], [4.854, 3.758, 20.806], [3.106, -0.079, 21.288], [4.816, 7.642, 17.147], [6.914, 7.442, 18.89], [1.356, 1.033, 21.004], [5.226, 6.329, 18.592], [4.858, 7.754, 22.387], [8.1, 9.41, 17.21], [3.107, 9.048, 22.756], [8.357, 2.504, 22.384], [4.577, 6.608, 15.351], [10.572, 2.4, 19.034], [8.357, 3.762, 20.802], [6.611, 1.354, 22.812], [8.356, 7.755, 22.389], [10.105, 3.798, 22.759], [6.609, -0.082, 21.287], [2.514, 8.721, 17.274], [6.031, 2.421, 17.891], [9.759, 4.426, 15.365], [8.547, 8.365, 18.738], [4.856, -0.072, 17.235], [1.357, 2.506, 22.392], [4.99, 5.13, 16.947], [3.108, 5.168, 21.292], [10.102, 9.048, 22.76], [9.76, 5.086, 19.111], [8.08, 3.984, 16.632], [3.505, 5.528, 11.974], [9.933, 9.865, 13.079], [6.718, 6.079, 12.364], [3.47, 0.613, 14.966], [3.932, 8.586, 15.08], [1.54, 2.81, 19.522], [10.12, 1.181, 18.226], [4.084, 9.013, 16.772], [0.766, 0.624, 17.382], [3.763, 6.29, 13.241], [5.743, 4.617, 14.443]]}, "run_times": ["melt and quench of 2 cells with the learned potential PET-MAD, 64 runs (155 atoms): 3,953 to 5,178 s each on 4 vCPUs (AMD EPYC).", "r²SCAN relaxation, 128 runs (155 atoms): 99 to 904 s each on 16 vCPUs (AMD EPYC, Intel Xeon).", "HSE06 single point, 3 runs (155 atoms): 358 to 512 s each on 16 vCPUs (AMD EPYC)."]}